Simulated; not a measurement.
{"formula": "KI", "space_group": "Fm-3m", "property": "the band gap in LAK, TASK, mTASK or HLE17, semilocal stand-ins for a hybrid", "method": {"name": "a meta-GGA made for gaps, starting from the crystal as relaxed in r²SCAN+rVV10", "program": "VASP 6.6.1", "settings": {"functional": "HLE17"}, "run_in": "HLE17", "in_general": "Each meta-GGA is self-consistent on the ground state's structure and magnetic order, without spin–orbit coupling. In our tests against measured gaps, mean errors for s–p semiconductors and wide-gap insulators were: TASK +0.1 and −0.5 eV, mTASK +0.4 and +0.5, LAK −0.2 and −2.4, HLE17 −0.3 and −1.7, and r²SCAN −0.6 and −2.5. All were low for oxides with empty d shells, and TASK averaged −0.7 in oxides and fluorides. VASP gives the levels, and our own scripts find the band edges. Any check in GPAW calls Libxc through a wrapper of our own for LAK and HLE17, and makes some of its PAW files afresh.", "caveats": ["HLE17's authors scaled its exchange and correlation empirically, partly to match semiconductors' measured band gaps, and this crystal may have been among those used."]}, "values": {"band_gap_in_HLE17_in_eV": 5.5, "excess_of_the_least_direct_gap_over_the_band_gap_in_HLE17_in_eV": 0}, "structure": {"cell": {"a": 7.006}, "sites": [["K", "4a", 0, 0, 0], ["I", "4b", 0.5, 0.5, 0.5]], "relaxed_in": "r²SCAN+rVV10", "starting_structure": "a measured one from the Crystallography Open Database"}, "notes_on_the_results": {"notes": ["Band gap in HLE17, by VASP, on the structure that r²SCAN+rVV10 gave: 5.50 eV, direct, at Γ.", "Band gap in r²SCAN+rVV10 itself, by our DFT code in the ground state: 4.58 eV, direct, at Γ."]}, "run_times": {"this_calculation": ["VASP, HLE17 ground state and band-edge search (2 atoms, 5×5×5 k-mesh): 31 s on 16 vCPUs (AMD EPYC)."]}}